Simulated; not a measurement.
{"formula": "Y2GeSi", "space_group": "P2_1/m", "property": "electric field gradients and quadrupole couplings", "method": {"name": "r²SCAN", "program": "dft", "known_error": "In our tests on 74 crystals, 83 quadrupole couplings of various elements lay typically 10% from the measured ones, and within 25% four times in five, though small ones can be far off."}, "notes": ["The gradients are for atoms at rest. Vzz is the tensor's principal value of largest size. A coupling is the size of eQVzz/h, for the isotope's tabulated quadrupole moment Q (Stone, IAEA, INDC(NDS)-0833, 2021). A site's number counts its element's sites in the structure's order."], "caution": "Some of these results are doubtful; see the notes after them.", "values": {"sites": {"Y1": {"Vzz_1e21_V_per_m2": -1.84, "asymmetry": 0.59}, "Y2": {"Vzz_1e21_V_per_m2": -1.67, "asymmetry": 0.29}, "Ge": {"Vzz_1e21_V_per_m2": -8.25, "asymmetry": 0.38, "Vzz_axis": "at 90° to its shortest bond (to Si)", "isotope": "73Ge", "quadrupole_coupling_size_MHz": 39.1, "highest_NQR_line_MHz": 6.44}, "Si": {"Vzz_1e21_V_per_m2": -3.54, "asymmetry": 0.36}}}, "structure": {"cell": {"a": 5.733, "b": 3.896, "c": 8.348, "beta": 107.61}, "sites": [["Y", "2e", 0.2065, 0.25, 0.4287], ["Y", "2e", 0.7124, 0.25, 0.9317], ["Ge", "2e", 0.6297, 0.25, 0.2903], ["Si", "2e", 0.1305, 0.25, 0.7899]], "relaxed_in": "r²SCAN", "starting_structure": "a calculated one from the Alexandria database"}, "ground_state": {"method": "r²SCAN", "program": "dft", "energy_above_hull_meV_per_atom": 7, "magnetic_order": "none"}, "notes_on_the_results": {"notes": ["By Löwdin's projections, Ge's p orbital along the axis of Vzz holds 1.16 electrons, and the two across it 0.97 each on average. These counts move charge from anions to cations, so they compare only between sites with like neighbours, and to about 0.03 electron. In our tests an imbalance of under 0.2 electron followed the gradient poorly.", "At Y1, Y2 and Si, a coarser mesh of k-points may change the gradient by up to a quarter, or by 0.04 × 10²¹ V/m² where it is small."]}, "run_times": {"this_property": ["r²SCAN single point with electric field gradients, 2 runs (8 atoms): 7 s (1,056 k-points) and 25 s (2,244 k-points) on 16 vCPUs (AMD EPYC).", "r²SCAN single point (8 atoms, 490 k-points): 5 s on 16 vCPUs (AMD EPYC).", "Together these used 9.9 vCPU-minutes."]}}